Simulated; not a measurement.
{"formula": "Ac3Cu2RuO9", "space_group": "C2/m", "property": "electric field gradients and quadrupole couplings", "method": {"name": "r²SCAN+U (U = 3 eV on Cu)", "program": "dft", "known_error": "In our tests on 74 crystals, none a known magnet or with a U, 83 quadrupole couplings lay typically 10% from the measured ones, but small ones can be far off, and in four salts with nearly degenerate d orbitals Fe's Mössbauer splittings were mostly 1.6 to 3 times too large."}, "notes": ["The gradients are for atoms at rest. Vzz is the tensor's principal value of largest size. A coupling is the size of eQVzz/h, for the isotope's tabulated quadrupole moment Q (Stone, IAEA, INDC(NDS)-0833, 2021). A site's number counts its element's sites in the structure's order.", "We haven't compared a gradient at Ac1 and Ac2 with measurement, so the known error doesn't cover it.", "The gradients are those of the magnetic state, whose order, uneven filling of the orbitals or slight distortion can give a site a gradient or an asymmetry that the structure's symmetry forbids. Where it makes a site's atoms differ, the largest is given. An NQR line leaves out the hyperfine field of that order, which would split it.", "The values leave out spin–orbit coupling.", "The remaining notes are on the crystal's structure and ground state.", "The ground state's band edges weren't searched for again with spin–orbit coupling, so its gap with that may be too wide. The ground state's two gaps alone don't show whether spin–orbit coupling has inverted the bands.", "The magnetic orders were compared without spin–orbit coupling, which is strong on Ru, and can change which is lowest.", "r²SCAN+U can choose the wrong magnetic order, or give one to a crystal that really has none.", "With a U, an order of the d orbitals can distort a crystal far more than it really does."], "caution": "The crystal's structure or ground state is in some doubt; see the notes after the results.", "values": {"sites": {"Cu": {"Vzz_1e21_V_per_m2": 21.3, "asymmetry": 0.05, "Vzz_axis": "towards a neighbouring O", "isotope": "63Cu", "quadrupole_coupling_size_MHz": 113, "highest_NQR_line_MHz": 56.7}, "Ac1": {"Vzz_1e21_V_per_m2": 21.9, "asymmetry": 0.46}, "Ac2": {"Vzz_1e21_V_per_m2": -17.7, "asymmetry": 0.33}, "Ru": {"Vzz_1e21_V_per_m2": 4.63, "asymmetry": 0.05, "isotope": "101Ru", "quadrupole_coupling_size_MHz": 51.5, "highest_NQR_line_MHz": 15.4}, "O1": {"Vzz_1e21_V_per_m2": 10.5, "asymmetry": 0.0, "isotope": "17O", "quadrupole_coupling_size_MHz": 6.53, "highest_NQR_line_MHz": 1.96}, "O2": {"Vzz_1e21_V_per_m2": 4.62, "asymmetry": 0.18, "isotope": "17O", "quadrupole_coupling_size_MHz": 2.86, "highest_NQR_line_MHz": 0.852}, "O3": {"Vzz_1e21_V_per_m2": 7.86, "asymmetry": 0.03, "isotope": "17O", "quadrupole_coupling_size_MHz": 4.86, "highest_NQR_line_MHz": 1.46}, "O4": {"Vzz_1e21_V_per_m2": 6.0, "asymmetry": 0.1, "isotope": "17O", "quadrupole_coupling_size_MHz": 3.71, "highest_NQR_line_MHz": 1.11}}}, "structure": {"cell": {"a": 9.641, "b": 5.74, "c": 6.977, "beta": 92.98}, "sites": [["Cu", "4i", 0.3373, 0, 0.8306], ["Ac", "2a", 0, 0, 0], ["Ac", "4i", 0.3324, 0, 0.3033], ["Ru", "2c", 0, 0, 0.5], ["O", "2b", 0, 0.5, 0], ["O", "4e", 0.25, 0.25, 0], ["O", "4i", 0.1873, 0, 0.6254], ["O", "8j", 0.0568, 0.2367, 0.3223]], "relaxed_in": "r²SCAN+U (U = 3 eV on Cu)", "starting_structure": "a calculated one from the Alexandria database"}, "ground_state": {"method": "r²SCAN+U", "program": "dft", "energy_above_hull_meV_per_atom": 14, "magnetic_order": "antiferromagnetic", "kind_of_order_is_decided_in_this_method": false}, "notes_on_the_results": {"notes": ["By Löwdin's projections, Cu's d orbitals hold 9.29 electrons, and dxy + dx²−y² − (dxz + dyz)/2 − dz² is +0.59, with z along the axis of Vzz. These counts move charge from anions to cations, so they compare only between sites with like neighbours, and to about 0.03 electron. A positive imbalance makes Vzz more positive, but uneven p orbitals, which aren't counted, often outweigh it.", "At Ac1, Ac2, Ru, O1, O2, O3 and O4, a coarser mesh of k-points may change the gradient by up to a quarter, or by 0.04 × 10²¹ V/m² where it is small.", "The remaining notes are on the crystal's structure and ground state.", "The crystal's relaxation began in space group P-3m1 with 15 atoms in the primitive cell, and didn't keep that symmetry.", "Against the structure on which the magnetic orders were first compared, the lowest one's relaxation strains the crystal by up to 3.2% and shifts atoms by up to 0.36 Å.", "The magnetic order is in doubt, since the runs that ranked the orders may have filled the orbitals differently.", "The electrons with a U may settle in several states, and this is the lowest that a search found in this cell.", "The crystal comes out as a metal with its U, which suits insulators: a U favours moments, and an order of charges or orbitals that would open a gap can be missed."]}, "run_times": {"this_property": ["r²SCAN+U single point with electric field gradients, 2 runs (30 atoms, spin-polarised): 2.3 min (135 k-points) and 5.2 min (288 k-points) on 16 vCPUs (Intel Xeon).", "r²SCAN+U single point (30 atoms, 432 k-points, spin-polarised): 21 min on 16 vCPUs (Intel Xeon).", "Together these used 7.6 vCPU-hours."]}}